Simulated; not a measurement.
{"formula": "La8PdAs3Te4", "space_group": "R-3m", "property": "plasma frequency and Fermi velocity", "method": {"name": "r²SCAN+rVV10", "program": "The DFT code and BoltzTraP2 26.3.1", "known_error": "In our tests on 28 metals, its plasma frequencies missed the measured ones by 13% in the median and were mostly too high, most of all in the magnets Fe and FeSn, at 1.7 and 2.6 times the measured."}, "notes": ["BoltzTraP2 interpolated the bands from 146 irreducible k-points. The sums over the Fermi surface are at 300 K, without spin–orbit coupling. The plasma frequency is Drude's, unscreened. All electrons are taken to have one mean free path λ, which isn't calculated. Correlations that make electrons heavier are left out.", "These are the figures of the magnetic order that is given, and can change much with that order."], "caution": "The crystal's structure or ground state is in some doubt; see the notes after the results.", "values": {"plasma_frequency_eV": 1.92, "rms_fermi_velocity_1e5_m_per_s": 3.14, "resistivity_times_mean_free_path_1e-16_ohm_m2": 48.3, "lowest_plasma_frequency_eV": 1.86, "highest_plasma_frequency_eV": 2.02, "resistivity_times_mean_free_path_along_best_axis_1e-16_ohm_m2": 43.3, "resistivity_times_mean_free_path_along_worst_axis_1e-16_ohm_m2": 51.3, "spin_polarisation_of_current_percent": -5}, "structure": {"cell": {"a": 8.87, "c": 22.16}, "sites": [["La", "6c", 0, 0, 0.2585], ["La", "18h", 0.1677, 0.8323, 0.5922], ["Pd", "3a", 0, 0, 0], ["As", "9e", 0.5, 0, 0], ["Te", "3b", 0, 0, 0.5], ["Te", "9d", 0.5, 0, 0.5]], "relaxed_in": "r²SCAN+rVV10", "starting_structure": "a calculated one from the Alexandria database"}, "ground_state": {"method": "r²SCAN+rVV10", "program": "dft", "energy_above_hull_meV_per_atom": 40, "magnetic_order": "ferromagnetic", "kind_of_order_is_decided_in_this_method": false}, "notes_on_the_results": {"notes": ["The plasma frequency is 1.86 eV in the ab plane and 2.02 along c, with a root mean square of 1.92.", "The resistivity times λ is 51.3 × 10⁻¹⁶ Ω m² in the ab plane and 43.3 along c, with a harmonic mean of 48.3.", "The mean plasma frequency is 1.32 eV for the majority spin and 1.39 eV for the minority spin, which add in squares. In these sums the two spins have 0.18 and 0.27 states per eV and atom, with root-mean-square velocities of 3.44 and 2.93 × 10⁵ m/s. With one relaxation time, the current's spin polarisation is 5%, in favour of the minority spin.", "The remaining notes are on the crystal's structure and ground state.", "The magnetic order is undecided, since the lowest states are too close to rank with confidence. DFT often gives a metal weak moments that the real one lacks, so this one's may not be real."]}, "run_times": {"this_property": ["r²SCAN+rVV10 single point with band energies, 5 runs (16 atoms, 432 k-points, spin-polarised): from 1.9 min (bands at 49 k-points) to 4.2 min (bands at 146 k-points) on 16 vCPUs, summing to 13 min.", "BoltzTraP2, band interpolation and Boltzmann transport, 3 runs (16 atoms, 12 bands): from 3 s (28 irreducible k-points) to 3 s (146 irreducible k-points) on 4 vCPUs (Intel Xeon), summing to 9 s.", "Together these used 3.6 vCPU-hours."]}}